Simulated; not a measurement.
{"step": "OH* → H* + O*", "face": "RuAl(110)", "about": "Part of a network of reactions for the thermal atomic layer deposition of RuAl on itself. The slab was cut from the crystal at rev-vdW-DF2's lattice (a = 2.993 Å), and is 6.3 Å thick, with its lowest 50% of atoms held and Al and Ru outermost. In rev-vdW-DF2 its surface energy is 42% above that of the lowest face that was tried, (100), at chemical potentials midway between those of the film's equilibria with its two neighbouring solids. In rev-vdW-DF2's tests of this slab with Cl, CO and an adatom, a finer k-mesh than the energies' moved an energy of adsorption by up to 0.007 eV (0.4%), a wider cell (where the site was the same) by 0.01 eV (0.6%), and more held layers by 0.05 eV (2.7%), where the percentages are of those energies' mean size. The clean slab has no moment in rev-vdW-DF2, but r²SCAN+rVV10 has a magnetic state that is 1 meV an atom lower, which isn't used.", "method": "Plane-wave PAW DFT in our DFT code. rev-vdW-DF2 made the structures and vibrations, from starts that learned potentials proposed, and r²SCAN+rVV10, optB88-vdW and RPBE are single points on those structures. optB88-vdW is close kin to rev-vdW-DF2, so their agreement shows little, and RPBE has no dispersion, so it binds large fragments too weakly. A star marks what is adsorbed. Each fragment is alone in its cell on a clean face, where a film that grows is crowded and rough. Energies are electronic, with no zero-point energy unless they say so. The slab is Al32Ru32, with its lowest 32 atoms held, in a cell of 1.01 nm² by 22.5 Å, with a dipole correction. Its k-mesh is 2×2 shifted for structures and 3×3 for energies, which are extrapolated from a Gaussian smearing of 0.2 eV. Each energy had a search for lower electronic states. rev-vdW-DF2's also tested for a magnet, and the other methods have spin only where it found one. Wavenumbers are with the slab held still, so by the reduced mass the stretch of a bond to one of its atoms is too low, by up to about half where that atom is much the lighter. Reactants and products are each at their lowest found, and apart, from runs that aren't among those timed here. Atoms count as bonded within 1.22 times the sum of their covalent radii plus 0.1 Å, and hollows of different stacking aren't told apart.", "search": "The learned potential PET-MAD began 18 scans and 40 guesses with the bonds half made, and refined the lowest, which it also tried at 24 other places. Another learned potential climbed from 32 copies of the lowest tops. DFT tried 3 of the lowest paths, and a lower one may exist. Moves between sites and conformers are taken to be faster than the step. One calculator jumped between all these structures, which is the likely cause of any warning on its trajectory's energy.", "known_errors": ["Against 15 barriers of small molecules on Ru, Rh, Ir and NiAl, derived from measurements (three are those of functionals that match molecular beams, one of them RPBE), the mean absolute error was 0.41 eV (46% of the mean size) in rev-vdW-DF2, 0.50 (55%) in r²SCAN+rVV10, 0.35 (39%) in optB88-vdW and 0.16 (18%) in RPBE. On average rev-vdW-DF2 put the 7 from the gas 0.56 eV (77%) too low, the 5 splittings on the surface 0.29 eV (31%) too low and the 3 recombinations 0.28 eV (22%) too high. In rev-vdW-DF2, 29 differences between them of over 0.2 eV (0.87 on average) were 58% off, and 86% had the right sign. So rev-vdW-DF2 missed our pass mark (0.2 eV and 25%, with differences under 50% off and 85% right in sign). RPBE met it. Trends between faces are barely tested. No measured case had a halogen, a precursor or a large ligand, or was on Mo or a silicide.", "A random 162 steps were searched again on PET-MAD alone, about three times as hard and from another seed. In rev-vdW-DF2 its top was over 0.1 eV lower (about 14% of a typical barrier) in 24, and that much higher in 11. Only 10 of the lower ones were converged saddles that lead to the products, and those were at most 0.5 eV lower.", "As a test of the program alone, VASP made r²SCAN+rVV10 single points on the same structures for 1099 steps of smaller fragments without spin. Its barriers differed from our DFT code's by a mean 0.004 eV (0.6% of their mean size), and by at most 0.03."], "outcome": "The top is a saddle that was converged on DFT's forces, with a negative curvature along its mode. DFT relaxations from its two sides gave the structures before and after it. Those could stop at 0.05 eV/Å, so either may be a shelf and no true minimum.", "top_above_the_reactants_eV": {"rev-vdW-DF2": 0.8, "r²SCAN+rVV10": 0.9, "optB88-vdW": 0.81, "RPBE": 0.87, "range": "0.10 eV, 12% of their mean size (0.10 eV without RPBE)"}, "reaction_energy_eV": {"rev-vdW-DF2": -0.62, "r²SCAN+rVV10": -0.8, "optB88-vdW": -0.59, "RPBE": -0.53, "range": "0.27 eV, 43% of their mean size (0.21 eV without RPBE)", "signs": "agree"}, "rates": {"about": "By transition-state theory, at kT/h over the highest in free energy of the top and the two sides, with no tunnelling, diffusion or count of equivalent paths. Where two fragments meet, a constant is per site, and is to be multiplied by both coverages. The adsorbate's atoms vibrate harmonically on a rigid slab, with imaginary modes and those under 50 cm⁻¹ raised to that, which understates the entropy of what is loosely bound.", "°C": [200, 300, 400], "forward": {"rev-vdW-DF2_zero_point_change_to_the_top_eV": -0.15, "rev-vdW-DF2_prefactor_over_the_top_at_300_°C_per_s": "3.8e+12", "log10_rate_constant_per_s": {"rev-vdW-DF2": [5.6, 6.9, 7.7], "r²SCAN+rVV10": [4.5, 6.0, 7.0], "optB88-vdW": [5.5, 6.8, 7.6], "RPBE": [4.9, 6.3, 7.2], "range": [1.1, 0.9, 0.7], "range_without_RPBE": [1.1, 0.9, 0.7]}}, "backward": {"rev-vdW-DF2_zero_point_change_to_the_top_eV": -0.05, "rev-vdW-DF2_prefactor_over_the_top_at_300_°C_per_s": "1.6e+13", "log10_rate_constant_per_s": {"rev-vdW-DF2": [-1.4, 1.2, 3.0], "r²SCAN+rVV10": [-4.4, -1.3, 0.9], "optB88-vdW": [-1.3, 1.3, 3.2], "RPBE": [-1.2, 1.4, 3.2], "range": [3.2, 2.7, 2.3], "range_without_RPBE": [3.1, 2.6, 2.3]}}}, "in_rev-vdW-DF2": {"apart": {"OH*": "O to 2 Al", "H*": "H to 2 Ru", "O*": "O to 1 Al and 2 Ru"}, "along_the_path": {"before": {"eV_against_the_top_on_the_structures_mesh": -0.79, "parting_O1–H2_Å": 0.98, "bonded": "O to 2 Al"}, "top": {"eV_against_the_top_on_the_structures_mesh": 0.0, "parting_O1–H2_Å": 1.39, "bonded": "O to 2 Al and 1 Ru; H to 1 Ru"}, "after": {"eV_against_the_top_on_the_structures_mesh": -0.99, "parting_O1–H2_Å": 3.31, "bonded": "O to 2 Al and 1 Ru; H to 1 Ru"}}, "at_the_top": {"bonds_to_the_slab_Å": {"O1–Al(s)": [1.89, 1.89], "O1–Ru(s)": [2.31], "H2–Ru(s)": [1.72]}, "bader_charge_e": -1.17, "bader_charges_e": {"O1": -1.34, "H2": 0.17}, "work_function_eV": {"clean": 4.91, "with_it": 4.98}, "d_band_centre_of_the_bonded_atoms_when_clean_eV": -0.83, "largest_move_of_a_slab_atom_Å": 0.13, "wavenumbers_cm-1": "1194i 261 351 434 440 1591", "structure_Å": "O1 0.00 0.00 1.23; H2 1.11 -0.79 1.52; Al(s) 0.58 1.40 0.11; Al(s) -1.13 -1.01 0.11; Ru(s) 1.53 -1.08 -0.11"}}, "run_times": ["a search for a fragment's poses with the learned potential PET-MAD (66 atoms): 58 s on 16 vCPUs (AMD EPYC).", "a search for a step's saddles with the learned potential PET-MAD (66 atoms): 393 s on 16 vCPUs (Intel Xeon).", "rev-vdW-DF2 search for a saddle and its ends in our DFT code, with the learned potential PET-MAD choosing the steps (66 atoms): 517 s on 16 vCPUs (Intel Xeon).", "rev-vdW-DF2 relaxation of a slab in our DFT code (64 atoms): 22 s on 16 vCPUs (AMD EPYC).", "rev-vdW-DF2 single point on a slab in our DFT code, with a search for lower electronic states, 3 runs (64 to 66 atoms): 40 to 566 s each on 16 vCPUs (AMD EPYC, Intel Xeon).", "r²SCAN+rVV10 single point on a slab in our DFT code, with a search for lower electronic states, 2 runs (64 to 66 atoms): 60 to 134 s each on 16 vCPUs (AMD EPYC, Intel Xeon).", "optB88-vdW single point on a slab in our DFT code, with a search for lower electronic states, 2 runs (64 to 66 atoms): 61 to 64 s each on 16 vCPUs (Intel Xeon).", "RPBE single point on a slab in our DFT code, with a search for lower electronic states, 2 runs (64 to 66 atoms): 22 to 52 s each on 16 vCPUs (Intel Xeon).", "searches for saddles and their ends with a learned potential, and not DFT (66 atoms): 9 s on one shared H100.", "rev-vdW-DF2 force constants of an adsorbate by finite differences in our DFT code (66 atoms): 102 s on 16 vCPUs (AMD EPYC)."]}